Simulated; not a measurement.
{"formula": "LaAu2Al4", "space_group": "Pnma", "property": "plasma frequency and Fermi velocity", "method": {"name": "r²SCAN", "program": "The DFT code and BoltzTraP2 26.3.1", "known_error": "In our tests on 28 metals, its plasma frequencies missed the measured ones by 13% in the median and were mostly too high, most of all in the magnets Fe and FeSn, at 1.7 and 2.6 times the measured."}, "notes": ["BoltzTraP2 interpolated the bands from 1296 irreducible k-points. The sums over the Fermi surface are at 300 K, without spin–orbit coupling. The plasma frequency is Drude's, unscreened. All electrons are taken to have one mean free path λ, which isn't calculated. Correlations that make electrons heavier are left out."], "values": {"plasma_frequency_eV": 3.24, "rms_fermi_velocity_1e5_m_per_s": 5.49, "resistivity_times_mean_free_path_1e-16_ohm_m2": 26.9, "lowest_plasma_frequency_eV": 1.99, "highest_plasma_frequency_eV": 4.44, "resistivity_times_mean_free_path_along_best_axis_1e-16_ohm_m2": 14.7, "resistivity_times_mean_free_path_along_worst_axis_1e-16_ohm_m2": 64.3}, "structure": {"cell": {"a": 17.45, "b": 4.423, "c": 6.913}, "sites": [["La", "4c", 0.1379, 0.25, 0.0074], ["Au", "4c", 0.2158, 0.25, 0.5264], ["Au", "4c", 0.4642, 0.25, 0.7518], ["Al", "4c", 0.0681, 0.25, 0.4796], ["Al", "4c", 0.3087, 0.25, 0.2218], ["Al", "4c", 0.316, 0.25, 0.826], ["Al", "4c", 0.4649, 0.25, 0.3352]], "relaxed_in": "r²SCAN", "starting_structure": "a calculated one from the Alexandria database"}, "ground_state": {"method": "r²SCAN", "program": "dft", "energy_above_hull_meV_per_atom": 53, "magnetic_order": "none"}, "notes_on_the_results": {"notes": ["The plasma frequency is 4.44 eV along b, 2.79 along c and 1.99 along a, with a root mean square of 3.24. On their own k-mesh, these sums have 0.25 states per eV and atom at the Fermi level.", "The resistivity times λ is 14.7 × 10⁻¹⁶ Ω m² along b, 36.1 along c and 64.3 along a, with a harmonic mean of 26.9."]}, "run_times": {"this_property": ["r²SCAN single point with band energies, 10 runs (28 atoms, 100 k-points): from 46 s (bands at 36 k-points) to 3.0 min (bands at 648 k-points) on 16 vCPUs (Intel Xeon), summing to 18 min.", "BoltzTraP2, band interpolation and Boltzmann transport, 5 runs (28 atoms, 10 bands): from 4 s (36 irreducible k-points) to 15 s (1,296 irreducible k-points) on 4 vCPUs (AMD EPYC), summing to 35 s.", "Together these used 4.8 vCPU-hours."]}}